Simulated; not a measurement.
{"formula": "C6H2Br2N2O", "space_group": "P2_12_12_1", "property": "Bader charges", "method": {"name": "r²SCAN+rVV10, with Bader's analysis of the density", "program": "our DFT code", "known_error": "In our tests on over 100 crystals, our DFT code's and VASP's mean charges of an element differed by 0.01 e in the median, and by about 0.3 e at most, in perchlorates, where our DFT code's match a calculation with all the electrons."}, "notes": ["Sites are numbered by element in the order of the structure's list, and are given only where an element's atoms differ by 0.05 e or more.", "A Bader charge is not an oxidation state: in a salt it's usually smaller, and in an alloy it also counts how the atoms share the space.", "Our own script averages the atoms' charges, and gives any maximum of the density on a bond between two like atoms of a non-metal or metalloid to those atoms.", "The remaining notes are on the crystal's structure and ground state.", "In a crystal of molecules, the gap in r²SCAN+rVV10 was typically 35 to 45% narrower than by G₀W₀ in our tests."], "values": {"mean_charges_e": {"C": 0.19, "H": 0.11, "O": -0.35, "N": -0.51, "Br": 0.02}, "charges_of_unlike_sites_e": {"C1": 0.04, "C2": 0.58, "C3": -0.06, "C4": -0.05, "C5": 0.03, "C6": 0.58}, "mean_basin_volumes_Å3": {"C": 9.4, "H": 6.4, "O": 12.3, "N": 14.7, "Br": 33.6}}, "structure": {"cell": {"a": 4.043, "b": 6.537, "c": 26.972}, "sites": [["C", "4a", 0.0907, 0.1907, 0.1439], ["C", "4a", 0.0696, 0.0656, 0.3977], ["C", "4a", 0.1272, 0.4286, 0.0743], ["C", "4a", 0.1043, 0.8178, 0.3284], ["C", "4a", 0.2029, 0.2443, 0.0955], ["C", "4a", 0.1889, 0.0091, 0.3495], ["H", "4a", 0.1632, 0.0439, 0.1589], ["H", "4a", 0.1484, 0.8654, 0.5752], ["O", "4a", 0.133, 0.6952, 0.8684], ["N", "4a", 0.1254, 0.8414, 0.8323], ["N", "4a", 0.1803, 0.25, 0.4084], ["Br", "4a", 0.231, 0.2542, 0.766], ["Br", "4a", 0.2654, 0.5067, 0.0107]], "relaxed_in": "r²SCAN+rVV10", "starting_structure": "a measured one from the Crystallography Open Database"}, "ground_state": {"method": "r²SCAN+rVV10", "program": "our DFT code", "energy_above_hull_meV_per_atom": 489, "magnetic_order": "none"}, "run_times": {"this_property": ["Our DFT code, r²SCAN+rVV10 single point with Bader charges (52 atoms, 56 k-points): 50 s on 16 vCPUs (Intel Xeon)."]}}